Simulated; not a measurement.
{"property": "adsorption energy beyond DFT", "adsorbate": "Hacac", "adsorbate_name": "acetylacetone (enol)", "adsorbate_formula": "C5H8O2", "surface": "bare monoclinic ZrO₂(-111)", "series": ["Adsorption of the β-diketones on bare monoclinic ZrO₂(-111), changing the end groups", "Adsorption of Hacac on bare oxides, changing the oxide", "Adsorption of Hacac on monoclinic ZrO₂(-111), changing how the surface is ended"], "definition": "The energy of the slab with one adsorbate, less those of the relaxed clean slab and the free adsorbate, so that a negative one means binding. It has no zero-point, thermal or spin–orbit term.", "slab": "The slab was cut from the bulk crystal, with 3 trilayers, of which the lowest is held. Its back is bare and relaxed. Its cell has 72 O and 36 Zr, and one adsorbate on one side, which is 0.75 per nm².", "structures": "A value beyond DFT is from single points on r²SCAN+rVV10's lattice and structures, and not at its own minimum. The structure with the adsorbate is the lowest found in which it stays whole, from poses that learned potentials proposed. 2 of its O are each bonded to 1 Zr of the surface; 1 of its C is bonded to 1 O of the surface.", "methods": {"RPA": "Exact exchange and the RPA's correlation on PBEsol's orbitals, with PAW, cutoffs of 570 eV for the orbitals and 200 eV for the response, and the DFT code's own corrections for that cutoff and for the mesh. It takes the whole slab, without spin, in a cell 24 Å high, with the Γ point, and the free adsorbate in a box. rSE adds renormalised single excitations.", "the functionals": "Plane-wave PAW DFT, with a dipole correction and Gaussian smearing of 0.01 eV, extrapolated to none. r²SCAN+rVV10 relaxed the slabs at a cutoff of 570 eV with the Γ point. rev-vdW-DF2, RPBE-D3, HSE06-D3 and ωB97M-V are self-consistent single points on those structures, at 510 eV (570 for ωB97M-V). D3 is the dftd3 library's, with zero damping for RPBE and Becke–Johnson damping for HSE06. The free adsorbate is in a box, at Γ, relaxed from a conformer that the learned potential OrbMol chose. The DFT code's cutoffs are the middle of a smooth edge, and its single points have its search for lower electronic states. The slab's runs have no spin, and that with the adsorbate was tested for a magnetic state."}, "known_errors": {"beyond DFT": "This sort of face and adsorbate is unchecked against measurements. Against 13 measured energies of small molecules on bare TiO₂, RPA+rSE erred by 0.23 eV (29%) on average, nearly all by binding too strongly, which missed our marks; RPA erred by 0.06 eV (8%) on average, which met our marks; r²SCAN+rVV10 erred by 0.14 eV (18%) in the same cases. rSE can overshoot in bonds to a metal with an empty d shell. In 76 adsorptions on covalent faces, mostly weak ones (with a median of 0.4 eV), correcting a cluster to CCSD(T) moved RPA+rSE by 0.03 eV (6%) on average, and the RPA alone lay 0.09 eV (17%) from the result. In tests of convergence alone, a finer mesh or a higher response cutoff moved the RPA by 0.01 eV (1%) on average.", "the functionals": "Against 25 measured energies of small molecules on bare MgO, TiO₂ and ZnO, r²SCAN+rVV10 passed our check. It missed them by 0.12 eV on average (20% of their mean), always binding too strongly, and changes between like cases by 0.08 eV (23%). The other methods' errors in the energies were 9% in rev-vdW-DF2, 17% in RPBE-D3, 24% in HSE06-D3 and 19% in ωB97M-V. In 76 adsorptions of molecules on silicon and, less often, its oxide and nitride, mostly weak ones, the mean differences from our values corrected to CCSD(T) were 8% (0.05 eV) for r²SCAN+rVV10, 10% for rev-vdW-DF2, 12% for ωB97M-V, 15% for RPBE-D3 and 17% for HSE06-D3. In 70 random cases, two searches that were at least as thorough as this one differed by over 0.05 eV in five (by up to 1.2 eV, or about 50%), and in a sixth only one of them found a minimum with the molecule whole. So a lower structure is missed in a few per cent or more. In 25 cases, 1.3 to 2 times the area moved the energy by 0.02 eV on average (1%), and 0.19 at most. In 27 cases on nine crystalline faces, a slab half as thick again moved it by 0.01 eV on average (1%) and 0.08 at most, but on rutile TiO₂(110) the thickness moved it by up to 0.3 eV (12%)."}, "notes": ["In r²SCAN+rVV10 the search also met a lower product of a reaction, so the whole adsorbate is at best metastable."], "parts_of_RPA+rSE_eV": {"without_correlation": -0.73, "RPA_correlation": -0.9, "single_excitations": -0.16}, "structure": {"about": "In Å, from the slab's nearest atom, with z along the outward normal.", "cell_ang": [[11.97, 0.0, 0.0], [-4.981, 11.115, 0.0], [0.0, 0.0, 30.0]], "adsorbate": ["C -0.33 -3.91 2.39", "C -0.70 -2.61 1.75", "O -1.79 -2.65 1.00", "C 0.02 -1.48 1.94", "C -0.28 -0.12 1.38", "C 0.45 0.97 2.13", "O -1.70 0.23 1.42", "H -0.25 -4.70 1.64", "H -1.13 -4.22 3.07", "H 0.60 -3.85 2.95", "H 0.88 -1.53 2.60", "H 0.21 0.93 3.19", "H 1.53 0.83 2.01", "H 0.17 1.94 1.73", "H -2.18 -0.61 1.28"], "nearest_atoms_of_the_slab": ["O 0.00 0.00 0.00", "Zr -2.30 -3.04 -0.96", "O -2.98 -0.87 -0.61", "Zr -1.80 0.95 -0.90", "O -1.04 -4.83 -0.93", "O -0.40 2.57 -0.88", "O -0.25 -2.47 -1.30", "O -3.52 -4.68 -0.46", "O -0.85 -7.40 -0.02", "O 2.80 -0.91 -0.47", "Zr 0.85 -4.29 -1.46", "Zr 1.03 -0.90 -1.59", "O -2.85 2.82 -0.47", "Zr 1.52 3.10 -1.44", "O 3.38 2.70 -0.54", "O 2.73 -4.70 -0.56", "Zr -2.37 -6.50 -0.91", "Zr -4.82 -0.57 -1.47", "O -4.35 -2.61 -1.89", "O -0.75 0.15 -2.45"]}, "run_times": ["the RPA on PBEsol's orbitals, in the DFT code, 2 runs (108 to 123 atoms): 69 to 74 s each on one H200.", "the RPA on PBEsol's orbitals, for the free adsorbate, in the DFT code (15 atoms): 66 s on one H100."]}